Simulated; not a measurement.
{"formula": "TlAlCl4", "space_group": "Pnma", "property": "large polarons", "method": {"name": "r²SCAN+rVV10, by Fröhlich's model and Feynman's solution of it, from the band masses, the Born charges and the vibrations at Γ, with the response to a field in r²SCAN", "program": "dft", "known_error": "In our tests on six simple semiconductors and halides, the electrons' coupling lay within 20% of the value that follows from measurements in five (listed by Devreese, arXiv:cond-mat/0004497) and was half of it in CuCl (whose measured phonon we took from memory), and holes, edges of d or f bands and compounds of Pb, Bi or Po weren't tested."}, "notes": ["The values leave out spin–orbit coupling.", "The remaining notes are on the crystal's structure and ground state.", "Without spin–orbit coupling, the gap in r²SCAN+rVV10 of a halide of Tl or Pb is typically about 10% too narrow.", "With spin–orbit coupling a gap in r²SCAN+rVV10 is usually too narrow, so it needn't be nearer the real one than the gap without."], "caution": "Some of these results are doubtful; see the notes after them.", "values": {"electron_frohlich_coupling": null, "electron_polaron_binding_meV": null, "electron_polaron_mass_m_e": null, "hole_frohlich_coupling": null, "hole_polaron_binding_meV": null, "hole_polaron_mass_m_e": null, "mean_longitudinal_polar_phonon_meV": null}, "structure": {"cell": {"a": 10.573, "b": 6.932, "c": 9.211}, "sites": [["Tl", "4c", 0.1912, 0.25, 0.2069], ["Al", "4c", 0.0665, 0.25, 0.6878], ["Cl", "4c", 0.2368, 0.25, 0.5617], ["Cl", "4c", 0.3998, 0.25, 0.9435], ["Cl", "8d", 0.0689, 0.0009, 0.826]], "relaxed_in": "r²SCAN+rVV10", "starting_structure": "a calculated one from the Materials Project"}, "ground_state": {"method": "r²SCAN+rVV10", "program": "dft", "energy_above_hull_meV_per_atom": 0, "magnetic_order": "none"}, "notes_on_the_results": {"notes": ["A vibration at Γ is imaginary, at 21i cm⁻¹, so the crystal would distort. That vibration's kinetic energy is 75% Cl and 22% Tl. The model can't be solved with that vibration. ε∞, which doesn't depend on the vibrations, is 2.99."]}, "run_times": {"this_property": ["r²SCAN+rVV10 finite-difference Γ-point phonons with their ground state (24 atoms, 16 k-points): 99 s on 16 vCPUs (AMD EPYC).", "r²SCAN DFPT permittivity and Born charges with their ground state (24 atoms, 16 k-points, further k-points of its own for the field's response): 32 s on 16 vCPUs (AMD EPYC).", "r²SCAN+rVV10 single point with band energies, 2 runs (24 atoms, 16 k-points, bands at 56 k-points): 16 to 19 s each on 16 vCPUs (AMD EPYC).", "Together these used 44 vCPU-minutes."]}}